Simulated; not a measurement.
{"formula": "AgAlO2", "space_group": "R-3m", "property": "surface energy and band edges", "of": {"face": "(0 1 -1 2)", "termination": "O, with AgAl at 0.55 Å beneath it as cut"}, "method": {"name": "r²SCAN on a slab, with HSE06 for the band edges that are marked so", "program": "dft", "known_error": "In our tests on ten faces, ionisation energies were on average 0.4 eV off in HSE06 and 0.8 in r²SCAN, and up to 1.1 and 1.7 too low (MgO), and seven faces' affinities 0.3 and 0.4 eV off on average, and up to 0.9 and 1.2; the surface energy is untested."}, "notes": ["The band edges are the crystal's own, and leave out the face's states in the gap.", "The cut breaks 10.9 Ag–Ag (2.88 Å) and 10.9 Al–O (1.92 Å) bonds per nm², for the two new faces together.", "The Ag–Ag pairs were taken for bonds by their distances alone. Here those atoms are at most weakly bonded to each other, so those pairs are better read as contacts.", "The slab is bare and stoichiometric. A learned potential (PET-OMat) chose its cut and starting positions, from which r²SCAN relaxed it, with its middle held. A reconstruction may have been missed.", "The remaining notes are on the crystal's structure and ground state.", "r²SCAN puts Cu's and Ag's filled d levels too high, so such a compound's gap is typically 0.8 to 1.5 eV too narrow, and can close."], "structure": {"cell": {"a": 2.88, "c": 18.39}, "sites": [["Ag", "3a", 0, 0, 0], ["Al", "3b", 0, 0, 0.5], ["O", "6c", 0, 0, 0.1148]], "relaxed_in": "r²SCAN", "starting_structure": "a calculated one from the Materials Cloud three-dimensional crystals database, as copied in the data set Massive Atomic Diversity", "slab": {"atoms": 36, "thickness_A": 21.7, "surface_cell": {"a": 2.88, "b": 6.35, "gamma": 90.0}}}, "values": {"surface_energy_J_per_m2": 0.99, "ionisation_energy_eV": 5.63, "electron_affinity_eV": 3.76, "ionisation_energy_hse06_eV": 6.19, "electron_affinity_hse06_eV": 3.38, "gap_at_face_eV": 1.55, "filled_surface_states_above_valence_top_eV": 0.32, "tensile_surface_stress_averaged_over_directions_N_per_m": 1.5, "outer_atoms_move_out_from_slab_middle_A": {"O": -0.07}}, "ground_state": {"method": "r²SCAN", "program": "dft", "energy_above_hull_meV_per_atom": 0, "magnetic_order": "none"}, "run_times": {"this_property": ["The learned potential PET-OMat, first guess at the structure, which DFT may not use (4 atoms): 9 s on 4 vCPUs (AMD EPYC).", "The learned potential PET-OMat, screening and relaxations of candidate slabs, 3 runs (at most 128 atoms): from 27 s (1 face) to 1.9 min (12 faces) on 16 vCPUs (AMD EPYC), summing to 3.4 min.", "r²SCAN relaxation in a fixed cell, 6 runs (cell with vacuum): from 23 s (24 atoms, 18 k-points, 3 steps) to 2.4 min (80 atoms, 9 k-points, 3 steps) on 16 vCPUs, summing to 7.6 min.", "r²SCAN single point, 9 runs: from 2 s (4 atoms, 252 k-points) to 41 s (4 atoms, 4,864 k-points) on 4 vCPUs, summing to 2.8 min.", "r²SCAN single point, 7 runs (cell with vacuum): from 22 s (56 atoms, 6 k-points) to 4.6 min (40 atoms, 152 k-points) on 16 vCPUs, summing to 9.1 min.", "r²SCAN single point with band energies, 3 runs (cell with vacuum): from 44 s (36 atoms, 28 k-points, bands at 34 k-points) to 3.5 min (80 atoms, 12 k-points, bands at 29 k-points) on 16 vCPUs, summing to 5.3 min.", "r²SCAN single point with band energies, 2 runs (4 atoms, bands at 1 k-point): 1 s (196 k-points) and 3 s (256 k-points) on 4 vCPUs.", "HSE06 single point with band energies (4 atoms, 256 k-points, bands at 2 k-points): 12 s on 16 vCPUs (AMD EPYC).", "HSE06 single point, 3 runs (cell with vacuum): from 73 s (24 atoms, 10 k-points) to 16 min (56 atoms, 6 k-points) on 16 vCPUs, summing to 20 min.", "Together these used 12 vCPU-hours.", "These runs were for 4 cuts of its faces together."]}}